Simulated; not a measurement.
{"formula": "Ag5In2", "space_group": "C2/c", "property": "relaxed structure and formation energy", "method": {"name": "r²SCAN", "program": "dft", "known_error": "On alloys and other crystals with few anions or none in our tests, it missed measured formation enthalpies by 0.05 eV per atom and volumes by 1.5% on average. Its competing phases and elements may have used any of our builds. Put on one zero, their energies agreed within 0.13 meV per atom in nine of ten, but about one magnetic run in fifty ended in another state."}, "notes": ["A learned potential took the relaxation's first steps, and DFT finished it. No distortion of lower symmetry was looked for, except any that an order of spins or orbitals brings, so the crystal may be unstable against one.", "The hull is built from a list of measured and predicted phases of these elements, in the same method. Most of those were relaxed by a learned potential and then loosely by DFT, which in a few left the potential's cell as it was.", "In our tests the cohesive energies of 22 transition metals missed by 0.4 eV per atom on average, and a compound carries its elements' errors in proportion.", "The states at the Fermi level are averaged over about 0.1 eV.", "A label such as Ag1 counts that element's sites, in the structure's order.", "The formation energy is relative to fcc Ag and tetragonal In."], "values": {"formation_energy_eV_per_atom": -0.02, "energy_above_hull_meV_per_atom": 36, "cohesive_energy_eV_per_atom": 2.75, "band_gap_eV": 0.0, "states_at_fermi_level_per_eV_per_atom": 0.31, "unenhanced_sommerfeld_coefficient_mJ_per_K2_per_mol_of_atoms": 0.73, "density_g_per_cm3": 9.69, "volume_Å3_per_atom": 18.83, "magnetic_order": "none", "dimensions_of_bonding": 3, "is_polar": false, "nearest_neighbours_Å": {"Ag–In": 2.85, "Ag–Ag": 2.87}, "neighbours": {"Ag1": "6 In (2 at 2.96, 2 at 2.97 and 2 at 3.07 Å) and 6 Ag (2 at 3.00, 2 at 3.05 and 2 at 3.06 Å) [anticuboctahedron]", "Ag2": "3 In (1 at 2.85, 1 at 2.92 and 1 at 2.98 Å) and 9 Ag at 2.87 to 3.05 Å [anticuboctahedron]", "Ag3": "10 Ag at 2.87 to 3.03 Å and 2 In at 2.95 and 2.96 Å [anticuboctahedron]", "In": "8 Ag at 2.85 to 3.07 Å and 4 In (2 at 3.10, 1 at 3.21 and 1 at 3.25 Å) [anticuboctahedron]"}, "lowest_mixture_of_other_formulas": [{"formula": "Ag3In", "space_group": "Pmmn", "share_of_atoms": 0.914, "formation_energy_eV_per_atom": -0.054, "structure_is_by_analogy": true}, {"formula": "AgIn2", "space_group": "Fm-3m", "share_of_atoms": 0.086, "formation_energy_eV_per_atom": -0.066, "structure_is_by_analogy": true}], "energy_above_that_mixture_meV_per_atom": 36}, "structure": {"cell": {"a": 17.701, "b": 5.118, "c": 5.822, "beta": 91.45}, "sites": [["Ag", "4e", 0, 0.093, 0.25], ["Ag", "8f", 0.1452, 0.089, 0.528], ["Ag", "8f", 0.2184, 0.4183, 0.182], ["In", "8f", 0.0785, 0.3964, 0.8942]], "relaxed_in": "r²SCAN", "before_relaxation": {"source": "a calculated one from the Alexandria database", "space_group": "C2/c", "cell": {"a": 17.59, "b": 5.117, "c": 6.087, "beta": 91.52}, "sites": [["Ag", "4e", 0, 0.0968, 0.25], ["Ag", "8f", 0.1447, 0.0908, 0.5273], ["Ag", "8f", 0.2178, 0.4154, 0.1815], ["In", "8f", 0.0771, 0.3967, 0.8917]]}}, "notes_on_the_results": {"notes": ["Another structure of this formula, one from Alexandria in space group Cccm, lies 13 meV per atom below the crystal. That structure has a formation energy of −0.033 eV per atom and 19.2 Å³ per atom, and is listed with 14 atoms in its primitive cell. On its own mesh of k-points, that structure's gap is zero in r²SCAN.", "The AgIn₂ in the mixture lies 19 meV per atom below a measured form, which is in space group I4/mcm (COD 1509415).", "No lower state came from starting with parallel spins."]}, "run_times": {"relaxation_and_ground_state": ["The learned potential PET-MAD, first guess at the structure, which DFT may not use (14 atoms): 14 s on 4 vCPUs (Intel Xeon).", "r²SCAN single point, 2 runs (14 atoms): 42 s (36 k-points, spin-polarised) and 48 s (120 k-points, light settings) on 4 vCPUs (Intel Xeon).", "r²SCAN single point, 3 runs (14 atoms): from 14 s (405 k-points) to 21 s (120 k-points, spin-polarised, light settings) on 16 vCPUs, summing to 53 s.", "r²SCAN relaxation, 2 runs (14 atoms, 6 steps): 22 s (196 k-points) and 62 s (405 k-points) on 16 vCPUs (Intel Xeon).", "r²SCAN single point with band energies (14 atoms, 192 k-points, bands at 254 k-points): 50 s on 16 vCPUs (Intel Xeon).", "Together these used 57 vCPU-minutes."]}}